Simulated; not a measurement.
{"formula": "C20H15N2OP", "space_group": "P-1", "property": "relaxed structure and formation energy", "method": {"name": "r²SCAN+rVV10", "program": "dft", "known_error": "On molecular and organic crystals with hydrogen in our tests, none with a Hubbard U, it put 14 formation energies 0.1 eV per atom below their measured enthalpies, and made volumes 5% too small, on average. Its competing phases and elements may have used any of our builds. Put on one zero, their energies agreed within 0.13 meV per atom in nine of ten, but about one magnetic run in fifty ended in another state."}, "notes": ["The hull is built from a list of measured and predicted phases of these elements, in the same method. Most of those were relaxed by a learned potential and then loosely by DFT, which in a few left the potential's cell as it was.", "The formation energy leaves out zero-point energy, which matters with so much hydrogen.", "The cohesive energy is relative to free atoms, and not to free molecules.", "An organic compound can lie far above the hull and still keep, since its bonds change only over high barriers.", "The groups are judged by their atoms' distances, and leave out bonds to metals.", "A label such as C1 counts that element's sites, in the structure's order.", "The formation energy is relative to graphite, H₂ molecules, black P (measured enthalpies usually start from red P or else from white P, which lies higher), O₂ molecules and N₂ molecules.", "Our list of phases has no other structure of this formula, so none was compared.", "In a crystal of molecules, the gap in r²SCAN+rVV10 was typically 35 to 45% narrower than by G₀W₀ in our tests."], "structure": {"cell": {"a": 8.242, "b": 10.434, "c": 10.366, "alpha": 111.44, "beta": 103.53, "gamma": 92.09}, "sites": [["C", "2i", 0.0461, 0.2411, 0.1659], ["C", "2i", 0.0745, 0.1803, 0.2646], ["C", "2i", 0.1174, 0.7254, 0.3423], ["C", "2i", 0.1199, 0.1962, 0.0498], ["C", "2i", 0.156, 0.2045, 0.842], ["C", "2i", 0.1872, 0.6111, 0.2662], ["C", "2i", 0.1785, 0.0742, 0.2526], ["C", "2i", 0.2106, 0.4395, 0.7604], ["C", "2i", 0.2212, 0.8402, 0.4539], ["C", "2i", 0.2171, 0.4953, 0.6573], ["C", "2i", 0.224, 0.0877, 0.0365], ["C", "2i", 0.2618, 0.099, 0.8307], ["C", "2i", 0.2518, 0.0282, 0.1407], ["C", "2i", 0.2877, 0.518, 0.9052], ["C", "2i", 0.2995, 0.6282, 0.6992], ["C", "2i", 0.3606, 0.611, 0.3036], ["C", "2i", 0.3698, 0.6513, 0.9466], ["C", "2i", 0.3754, 0.7068, 0.8442], ["C", "2i", 0.3943, 0.8395, 0.4894], ["C", "2i", 0.4642, 0.725, 0.4153], ["H", "2i", 0.035, 0.6788, 0.828], ["H", "2i", 0.0167, 0.2115, 0.3532], ["H", "2i", 0.1068, 0.5228, 0.1783], ["H", "2i", 0.1592, 0.4339, 0.5442], ["H", "2i", 0.1656, 0.9293, 0.5105], ["H", "2i", 0.1987, 0.03, 0.3339], ["H", "2i", 0.2831, 0.4759, 0.9858], ["H", "2i", 0.3043, 0.6709, 0.619], ["H", "2i", 0.3169, 0.0633, 0.7404], ["H", "2i", 0.3306, 0.9457, 0.1282], ["H", "2i", 0.4155, 0.5216, 0.2464], ["H", "2i", 0.4279, 0.7117, 0.0598], ["H", "2i", 0.4344, 0.8122, 0.8771], ["H", "2i", 0.4005, 0.2738, 0.5559], ["H", "2i", 0.4758, 0.9283, 0.5757], ["P", "2i", 0.1049, 0.2648, 0.6951], ["O", "2i", 0.1533, 0.1669, 0.5683], ["N", "2i", 0.0879, 0.2541, 0.9504], ["N", "2i", 0.2963, 0.0418, 0.9259]], "relaxed_in": "r²SCAN+rVV10", "before_relaxation": {"source": "a measured one from the Crystallography Open Database", "space_group": "P-1", "cell": {"a": 8.412, "b": 10.456, "c": 10.48, "alpha": 110.84, "beta": 102.21, "gamma": 92.54}, "sites": [["C", "2i", 0.0467, 0.2293, 0.154], ["C", "2i", 0.0839, 0.1735, 0.2548], ["C", "2i", 0.114, 0.7258, 0.3419], ["C", "2i", 0.1213, 0.1891, 0.0391], ["C", "2i", 0.1538, 0.2012, 0.8329], ["C", "2i", 0.182, 0.6123, 0.2675], ["C", "2i", 0.196, 0.0766, 0.2455], ["C", "2i", 0.2061, 0.4382, 0.7559], ["C", "2i", 0.2154, 0.8387, 0.4487], ["C", "2i", 0.2168, 0.4959, 0.6559], ["C", "2i", 0.233, 0.0902, 0.029], ["C", "2i", 0.266, 0.1028, 0.8236], ["C", "2i", 0.2692, 0.0349, 0.1357], ["C", "2i", 0.2786, 0.5138, 0.8973], ["C", "2i", 0.2974, 0.6281, 0.6981], ["C", "2i", 0.3513, 0.6121, 0.3005], ["C", "2i", 0.3599, 0.646, 0.9379], ["C", "2i", 0.3689, 0.7029, 0.8394], ["C", "2i", 0.384, 0.8372, 0.4805], ["C", "2i", 0.4519, 0.7245, 0.4073], ["H", "2i", 0.0273, 0.7065, 0.839], ["H", "2i", 0.0346, 0.1998, 0.3301], ["H", "2i", 0.1147, 0.5369, 0.1959], ["H", "2i", 0.1698, 0.4456, 0.5611], ["H", "2i", 0.1703, 0.9149, 0.4985], ["H", "2i", 0.2207, 0.0403, 0.3155], ["H", "2i", 0.2729, 0.476, 0.9645], ["H", "2i", 0.3036, 0.6666, 0.6316], ["H", "2i", 0.3127, 0.0758, 0.7467], ["H", "2i", 0.3426, 0.9704, 0.1308], ["H", "2i", 0.397, 0.5363, 0.2509], ["H", "2i", 0.4085, 0.6964, 0.0324], ["H", "2i", 0.423, 0.7916, 0.8675], ["H", "2i", 0.4351, 0.276, 0.5706], ["H", "2i", 0.4517, 0.9126, 0.5517], ["P", "2i", 0.1029, 0.2644, 0.6902], ["O", "2i", 0.1519, 0.1712, 0.5644], ["N", "2i", 0.0827, 0.2452, 0.9387], ["N", "2i", 0.3069, 0.0482, 0.9193]]}}, "values": {"formation_energy_eV_per_atom": -0.032, "energy_above_hull_meV_per_atom": 221, "cohesive_energy_eV_per_atom": 5.29, "band_gap_eV": 2.69, "gap_is_direct": false, "least_direct_gap_eV": 2.71, "density_g_per_cm3": 1.37, "volume_Å3_per_atom": 10.25, "magnetic_order": "none", "covalent_groups_of_non_metals_per_formula_unit": {"C20H15N2OP": 1}, "dimensions_of_bonding": 0, "is_polar": false, "nearest_neighbours_Å": {"C–H": 1.08, "C–N": 1.31, "C–C": 1.37, "P–O": 1.49}, "neighbours": {"C1, C2, C6, C7, C9, C10, C13, C14, C15, C16, C17, C18, C19 and C20": "1 H at 1.08 to 1.09 Å and 2 C at 1.37 to 1.41 Å (C–C–C 120 to 121°)", "C3 and C8": "2 C at 1.39 to 1.40 Å (120° apart) and 1 P at 1.80 Å", "C4 and C11": "1 N at 1.36 Å and 2 C at 1.41 to 1.43 Å", "C5": "1 N at 1.32 Å, 1 C at 1.42 Å (N–C–C 122°) and 1 P at 1.82 Å", "C12": "1 H at 1.09 Å, 1 N at 1.31 Å and 1 C at 1.42 Å (N–C–C 122°)", "H1, H2, H3, H4, H5, H6, H7, H8, H9, H10, H11, H12, H13, H14 and H15": "1 C at 1.08 to 1.09 Å", "P": "1 O at 1.49 Å and 3 C (2 at 1.80 and 1 at 1.82 Å)", "O": "1 P at 1.49 Å", "N1 and N2": "2 C at 1.31 to 1.36 Å (117° apart)"}, "lowest_mixture_of_other_formulas": [{"formula": "C", "share_of_atoms": 0.436}, {"formula": "CH4", "space_group": "I-43m", "share_of_atoms": 0.385, "formation_energy_eV_per_atom": -0.258, "structure_is_from": "the Materials Project"}, {"formula": "(NH4)4P2O7", "space_group": "C2/c", "share_of_atoms": 0.106, "formation_energy_eV_per_atom": -1.087, "structure_is_from": "the Materials Project"}, {"formula": "PN2H", "space_group": "P2_12_12_1", "share_of_atoms": 0.073, "formation_energy_eV_per_atom": -0.521, "structure_is_from": "the Materials Project"}], "energy_above_that_mixture_meV_per_atom": 221}, "measured": ["Measured at 150 K: a = 8.412 Å, b = 10.456 Å, c = 10.480 Å, α = 110.84°, β = 102.21° and γ = 92.54° (Liu et al., The Journal of organic chemistry, 2018; COD 4035275). The relaxed volume is 4.2% smaller. In the measured cell, the relaxed fractional coordinates put every atom but H within 0.19 Å of its measured place, and every H within 0.34 Å. A measured place of H is often rough, above all where it was found with X-rays, which hardly see H and put it too near the atom that it is bonded to."], "notes_on_the_results": {"notes": ["DFT reaches this structure both by itself and after a learned potential has taken the relaxation's first steps. No distortion of lower symmetry was looked for, except any that an order of spins or orbitals brings, so the crystal may be unstable against one.", "The strongest bonds, judged by their lengths, form separate C₂₀H₁₅PON₂ groups, and the shortest contact between those is H–H at 2.29 Å. Between atoms other than H it is C–O at 3.12 Å.", "No moments survive from a start with parallel spins.", "The band gap is indirect, from the zone-boundary point k = (0, 0.5, −0.5) to the zone-boundary point k = (0.5, −0.5, 0). The least direct gap lies at the zone-boundary point k = (0, 0.5, 0). Here k is in the reciprocal axes of the conventional cell."]}, "run_times": {"relaxation_and_ground_state": ["The learned potential PET-MAD, first guess at the structure, which DFT may not use (78 atoms): 49 s on 4 vCPUs (Intel Xeon).", "r²SCAN+rVV10 single point, 2 runs (78 atoms, 12 k-points, spin-polarised): 13 to 27 s each on 16 vCPUs.", "r²SCAN+rVV10 relaxation, 4 runs (78 atoms): from 63 s (60 k-points, 2 steps) to 1.9 min (12 k-points, 16 steps) on 16 vCPUs (Intel Xeon), summing to 5.2 min.", "r²SCAN+rVV10 single point with band energies, 2 runs (78 atoms, 12 k-points): 21 s (bands at 69 k-points) and 37 s (bands at 37 k-points) on 16 vCPUs.", "Together these used 1.9 vCPU-hours."]}}